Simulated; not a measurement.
{"formula": "KAmNb4O12", "space_group": "Amm2", "property": "magnetic ground state among collinear orders", "method": {"name": "r²SCAN", "program": "dft", "known_error": "On compounds of Ce, Yb and the actinides in our tests, it told rightly whether a magnet has a net moment or is an antiferromagnet in 29 of 41, and gave moments to 30 of 43 that have no magnetic order."}, "notes": ["The moments are spins alone, and a site's is that within a sphere whose radius is about 0.4 of its atom's shortest bond.", "The values with spin–orbit coupling rest on a further run, with no atom moved and the spins started along c. All the others leave it out.", "Nearly all the compounds of Am from which the hull is built are copies of like elements' compounds, so a missing competing phase is likelier than usual.", "A partly filled 5f shell has several states in r²SCAN, and a calculation can end in one that is up to 0.1 eV per atom above the lowest, with another gap and another ranking of the magnetic orders. In our tests against measurement, r²SCAN bound trivalent americium too weakly, by about 0.8 eV for each Am atom, and tetravalent by 0.4. So it can make americium divalent where it really isn't.", "The moments on americium are the spins alone, without the orbital moment. In trivalent americium, the usual kind, the orbital moment cancels the spin, so americium may really have no moment.", "r²SCAN puts the filled 5f levels of americium too high and the empty ones too low, so the real gap may be much wider than r²SCAN's, as it was by 1.5 to 2 eV in our tests of three dioxides.", "With spin–orbit coupling a gap in r²SCAN is usually too narrow, so it needn't be nearer the real one than the gap without."], "caution": "Some of these results are doubtful; see the notes after them.", "values": {"magnetic_order": "ferromagnetic", "kind_of_order_is_decided_in_this_method": false, "net_moment_μB_per_formula_unit": 6.0, "magnetisation_T": 0.29, "site_moments_μB": {"Am": 5.54}, "with_spin_orbit": {"sizes_of_spin_moments_μB": {"Am": 5.35}, "net_spin_moment_μB_per_formula_unit": 5.83}, "without_it_on_the_same_k_points": {"sizes_of_spin_moments_μB": {"Am": 5.54}, "net_spin_moment_μB_per_formula_unit": 6.0}, "list_of_orders": [{"order": "spins opposed in half of the Am–Am pairs at 5.59 Å and all at 7.81 Å", "energy_meV_per_magnetic_atom": -0.2}, {"order": "spins opposed in all of the Am–Am pairs at 5.59 Å and all at 7.81 Å", "energy_meV_per_magnetic_atom": -0.2}, {"order": "parallel spins", "energy_meV_per_magnetic_atom": 0}, {"order": "spins opposed in none of the Am–Am pairs at 5.59 Å and all at 7.81 Å", "energy_meV_per_magnetic_atom": 0.1}]}, "structure": {"cell": {"a": 7.812, "b": 7.803, "c": 7.999}, "sites": [["K", "2a", 0, 0, -0.0023], ["Am", "2b", 0.5, 0, 0.4796], ["Nb", "8f", 0.2487, 0.2493, 0.7475], ["O", "4c", 0.2288, 0, 0.2404], ["O", "4c", 0.2994, 0, 0.7142], ["O", "4d", 0, 0.2191, 0.7344], ["O", "4e", 0.5, 0.2089, 0.2407], ["O", "8f", 0.2652, 0.2525, 0.983]], "relaxed_in": "r²SCAN", "starting_structure": "a guess, made by putting other elements into another crystal's structure, with its cell estimated from like compounds, by learned potentials and a fit to DFT's volumes"}, "ground_state": {"method": "r²SCAN", "program": "dft", "energy_above_hull_meV_per_atom": 77}, "notes_on_the_results": {"notes": ["By their coarse meshes of k-points, the list's energies can be several meV off.", "The lowest orders that were compared lie within 1 meV per magnetic atom of each other, so in this method the crystal would order only below about 10 K, if at all, unless other pairs of spins couple more strongly.", "The magnetic order is undecided, since the lowest states are too close to rank with confidence. One of them has opposed spins and no net moment, and the values are for another. The pairs that O bridges at over 140° are Am–O–Am at 5.59 Å (173°).", "This is the lowest state found from six collinear starts. The list's distances and energies, per Am, are from rougher runs with fewer k-points, on the structure relaxed from parallel spins. With the full k-points, and relaxed only where that promised a gain, the best other state (spins opposed in all of the pairs at 5.59 Å and all at 7.81 Å) lies within 0.1 meV per Am of it. The gap depends on the order: in r²SCAN and on the same k-points, another state, with opposed spins and no net moment, has a gap that is 0.25 eV wider. The list leaves out further states, from +0.2 up."]}}